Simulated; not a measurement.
{"property": "hyperfine couplings of a paramagnetic defect, as ESR and ENDOR would see them", "host": "α-quartz SiO₂", "formula": "SiO2", "defect": "P on a site of Si next to a vacancy of Si", "symbol": "P_Si–v_Si", "charge": 0, "spin_S": "1/2", "method": "Every coupling is calculated by DFT, and not measured, in the plane-wave PAW program VASP 6.6.1 (a patched build), with the tensors as in Szász, Hornos, Marsman and Gali (Phys. Rev. B 88, 075202). Each is under its method's name: the screened hybrid HSE06; DD-PBE0, an unscreened hybrid with a share of 1/ε∞ = 0.417 of exact exchange (with ε∞ from r²SCAN in our DFT code); the meta-GGA r²SCAN; or the GGA PBEsol. With less exact exchange a trapped carrier tends to spread further. The cell has 144 sites, on r²SCAN's lattice from our DFT code, with the Γ point alone, a cutoff of 400 eV and the PAW files O, P_GW and Si_GW. The starting structure and the spin came from an earlier search over sites, shapes and spins, in r²SCAN and HSE06 in our DFT code. HSE06 relaxed it at that spin, aiming at forces under 0.05 eV/Å. Each method was then made self-consistent at that one structure and spin, from HSE06's orbitals. The contact term includes VASP's perturbative term for the core's polarisation at O, which VASP finds with a GGA's potential in every method. It leaves out the frozen core's polarisation at P and Si. The calculation is scalar-relativistic, with no spin–orbit coupling, and so has no g shift and no orbital term. It has no vibrations either. Nuclear spins, moments and abundances are from EasySpin's table, after Stone (IAEA INDC(NDS)-0658 and 0650).", "lab_check": "For nuclei other than transition-metal guests' own, the method passed its check against 73 measured couplings of 45 centres: HSE06's median error in a coupling's size was 7%, with 65 within 30%. DD-PBE0's was 7%, r²SCAN's 10% and PBEsol's 19%. HSE06's median error in 16 measured quadrupole couplings' sizes was 8%, and 58 of 71 centres had the point group of their source's model. Signs weren't checked, and many of the measured values were read from abstracts or from others' tables. Another 8 measured centres have no finished calculation.", "known_error": "In tests in HSE06 on a few centres, the largest coupling of the atom with the most spin changed by up to 7% in a cell twice as large (5 centres, in SiC, AlN, Si₃N₄ and HfO₂), by up to 3% with a higher cutoff and finer grids (9 centres), and by under 1% when relaxed further (10). In the first two of those tests, weaker couplings changed by up to 11% and 6%. All of those were at the Γ point. For five more centres in smaller cells of InGaZnO₄, In₂O₃ and ZnO, three of them at a mean-value point, the higher cutoff and finer grids changed none by over 4%. In narrower gaps the spin reaches further, and the errors are larger: for Se⁺ in Si, in PBEsol, 512 sites on a mesh changed the nearest Si's coupling by about 20%, and a weaker one by over a factor of two. Each PAW file was tested on a few small radicals or free ions, against all-electron X2C in PySCF in the same functional, with the coupling's operator by our own code. Each isotope below has VASP's error in a for the worst test with s-like spin, and for the worst with pure p or d spin, whose a comes from polarisation alone, where there was such a test. Those errors are percentages of the all-electron HSE06 value, and a positive one lies on the side away from zero. With p or d spin, much of r²SCAN's and PBEsol's difference from HSE06 in a is this error in the core's treatment, so b and the atoms' spins compare the functionals more fairly. The field gradients weren't tested in that way. Quadrupole couplings of B, Zn, Ga, Ge and In may be somewhat off. Searching 61 defects again, with three times the random moves, found a lower state at 7 of their 183 stable charges (4%).", "definitions": "Couplings are for H = S·A·I, with the state's whole spin S, and include the sign of the isotope's magnetic moment. The isotropic part a is the contact term. The axial part b is half of the dipolar principal value of largest size, so an axial tensor has a + 2b along its axis and a − b across it. At g = 2, 28.0 MHz splits a line by 1 mT. Vzz is the electric field gradient's principal value of largest size, and η is |Vxx − Vyy|/|Vzz|. In the methods other than HSE06, b and Vzz are from the principal values whose axes lie nearest to HSE06's. An atom's spin is the net spin, in electrons, of all the space that is nearer to it than to any other atom, so a vacancy's is shared among its neighbours. The parts by angular momentum are those within its PAW sphere, which misses much of a diffuse orbital and can take in some of a neighbour's. Places are in Å from the defect's middle. They and the axes are in the Cartesian frame of the primitive cell below. A small v is a vacancy.", "structure_in_HSE06": {"in_words": "One O lies between the sites, with 2 Si at 1.67 Å. One P lies on a 4-fold site of Si, with 4 O at 1.45 to 1.58 Å. One O lies 0.73 Å from a 2-fold site of O, with 1 O at 1.33 Å. A 2-fold site of O is empty, 1.68 Å from the O, 4.06 Å from the P and 2.93 Å from the O. A 4-fold site of Si is empty, 1.63 Å from the O, 3.10 Å from the P and 1.74 Å from the O. A 2-fold site of O is empty, 1.35 Å from the O, 4.12 Å from the P and 2.25 Å from the O. A host's atom between the sites, with an empty site beside it, has sometimes just swung aside, with its bonds whole.", "atoms_as_element_x_y_z_spin": ["O 0.08 1.59 -0.30 0.73", "O 1.41 -0.94 -0.13 0.00", "P -2.42 -0.30 1.95 0.00", "Si 2.28 -0.71 1.28 0.00", "O -0.64 0.86 -1.15 0.26", "O -1.05 -0.59 1.55 0.00", "O -3.19 -1.55 2.52 0.00", "O -3.35 0.20 0.79 0.00", "O -2.57 0.81 3.07 0.00", "Si 1.40 -2.07 -1.37 0.00", "O 2.42 0.66 2.22 0.00", "O 0.15 -2.82 -2.19 0.00", "Si -0.07 -4.02 -3.31 0.00", "O -0.55 -5.38 -2.59 0.00", "O 4.22 0.90 4.38 0.00"]}, "spin_on_all_atoms_by_element": {"HSE06": {"O": 0.99, "P": 0.0, "Si": 0.01}, "DD-PBE0": {"O": 1.0, "P": 0.0, "Si": 0.0}, "r²SCAN": {"O": 0.99, "P": 0.0, "Si": 0.01}, "PBEsol": {"O": 0.99, "P": 0.0, "Si": 0.01}}, "isotopes": {"¹⁷O": {"I": "5/2", "γ/2π_MHz/T": -5.774, "Q_barn": -0.0256, "natural_abundance_percent": 0.038, "tests_on_radicals": {"with s-like spin": {"all_electron_a_in_HSE06_MHz": -275, "VASP's_error_percent": {"HSE06": 3, "r²SCAN": 15, "PBEsol": 6}}, "with pure p spin": {"all_electron_a_in_HSE06_MHz": -58.8, "VASP's_error_percent": {"HSE06": 5, "r²SCAN": 69, "PBEsol": 19}}, "VASP's_error_in_b_in_HSE06_percent": 2}}, "³¹P": {"I": "1/2", "γ/2π_MHz/T": 17.251, "natural_abundance_percent": 100.0, "tests_on_radicals": {"with s-like spin": {"all_electron_a_in_HSE06_MHz": 1159, "VASP's_error_percent": {"HSE06": 2, "r²SCAN": -4, "PBEsol": 3}}, "with pure p spin": {"all_electron_a_in_HSE06_MHz": 131, "VASP's_error_percent": {"HSE06": 14, "r²SCAN": -21, "PBEsol": 31}}, "VASP's_error_in_b_in_HSE06_percent": -1}}, "²⁹Si": {"I": "1/2", "γ/2π_MHz/T": -8.465, "natural_abundance_percent": 4.6832, "tests_on_radicals": {"with s-like spin": {"all_electron_a_in_HSE06_MHz": -416, "VASP's_error_percent": {"HSE06": 1, "r²SCAN": -5, "PBEsol": 2}}, "with pure p spin": {"all_electron_a_in_HSE06_MHz": -145, "VASP's_error_percent": {"HSE06": 3, "r²SCAN": -15, "PBEsol": 8}}, "VASP's_error_in_b_in_HSE06_percent": -1}}}, "about_the_shells": "No symmetry was imposed on the runs. The approximate point group has those of the crystal's operations that keep the nearby atoms within 0.07 Å (0.2 Å in a flexible network, if its bonds match), and the main spins and their couplings within 15%, in HSE06 or on a mesh if one was run. Spins and tensors are averaged over it, since the supercell and its k-point often have less symmetry than the defect. Where they split like nuclei by more than that, the group found is too low. A shell is the nuclei of one element that lie about as far from the defect's middle and whose principal values match within about 5% of the largest, by symmetry or by chance. Its values are their mean, and its place, neighbours and axis are those of one of them. Only the defect's own atoms, those with the most spin and the most strongly coupled are given, and none that lies nearly as close to the defect's image in the next cell. The values are for one frozen structure, whose spin can be gathered on fewer atoms than ESR finds. A real centre that hops or tunnels between like distortions shows their average, and one on another of the host's sites may differ.", "approximate_point_group": "C1", "shells": [{"nucleus": "¹⁷O", "count": 1, "role": "the defect's own and the one with the most spin in HSE06", "place_Å": "0.08 1.59 -0.30", "neighbours": "1 O at 1.33 Å", "spin_on_each_atom": {"HSE06": 0.728, "DD-PBE0": 0.766, "r²SCAN": 0.711, "PBEsol": 0.672}, "spin_in_its_sphere_in_HSE06": {"s": 0.011, "p": 0.599}, "isotropic_a_MHz": {"HSE06": -45.5, "DD-PBE0": -63.7, "r²SCAN": -86.8}, "core's_part_of_a_in_HSE06_MHz": 102, "axial_b_MHz": {"HSE06": -122, "DD-PBE0": -128, "r²SCAN": -121, "PBEsol": -111}, "principal_values_in_HSE06_MHz": [-290, 77.5, 75.9], "axis_of_b_in_HSE06": "-0.69 -0.15 0.71", "quadrupole_coupling_eQVzz/h_MHz": {"HSE06": 20.2, "DD-PBE0": 20.8, "r²SCAN": 20.0, "PBEsol": 18.9}, "η_in_HSE06": 0.52}, {"nucleus": "¹⁷O", "count": 1, "role": "the defect's own", "place_Å": "-0.64 0.86 -1.15", "from_the_nearest_atom_with_the_most_spin_Å": 1.33, "neighbours": "1 O at 1.33 Å and 1 Si at 1.69 Å", "spin_on_each_atom": {"HSE06": 0.257, "DD-PBE0": 0.226, "r²SCAN": 0.271, "PBEsol": 0.298}, "spin_in_its_sphere_in_HSE06": {"s": 0.004, "p": 0.206}, "isotropic_a_MHz": {"HSE06": -25.4, "DD-PBE0": -33.3, "r²SCAN": -39.5, "PBEsol": -10.9}, "core's_part_of_a_in_HSE06_MHz": 37.7, "axial_b_MHz": {"HSE06": -48.9, "DD-PBE0": -45.4, "r²SCAN": -50.2, "PBEsol": -52.6}, "principal_values_in_HSE06_MHz": [-123, 25.6, 21.5], "axis_of_b_in_HSE06": "0.71 0.14 -0.69", "quadrupole_coupling_eQVzz/h_MHz": {"HSE06": -12.9, "DD-PBE0": -13.6, "r²SCAN": -12.9, "PBEsol": -11.8}, "η_in_HSE06": 0.22}, {"nucleus": "¹⁷O", "count": 1, "role": "the defect's own", "place_Å": "1.41 -0.94 -0.13", "from_the_nearest_atom_with_the_most_spin_Å": 2.86, "neighbours": "2 Si at 1.67 Å", "spin_on_each_atom": {"HSE06": -0.001, "DD-PBE0": -0.001, "r²SCAN": -0.001, "PBEsol": -0.001}, "isotropic_a_MHz": {"HSE06": 0.64, "DD-PBE0": 0.68, "r²SCAN": 0.93, "PBEsol": 0.65}, "core's_part_of_a_in_HSE06_MHz": -0.03, "axial_b_MHz": {"HSE06": -0.34, "DD-PBE0": -0.34, "r²SCAN": -0.31, "PBEsol": -0.33}, "principal_values_in_HSE06_MHz": [1.0, 0.94, -0.03], "axis_of_b_in_HSE06": "-0.52 0.84 -0.16", "quadrupole_coupling_eQVzz/h_MHz": {"HSE06": -7.93, "DD-PBE0": -8.03, "r²SCAN": -7.75, "PBEsol": -7.58}, "η_in_HSE06": 0.0}, {"nucleus": "³¹P", "count": 1, "role": "the defect's own", "place_Å": "-2.42 -0.30 1.95", "from_the_nearest_atom_with_the_most_spin_Å": 3.87, "neighbours": "4 O at 1.45 to 1.58 Å", "spin_on_each_atom": {"HSE06": 0.0, "DD-PBE0": 0.0, "r²SCAN": 0.0, "PBEsol": 0.0}, "isotropic_a_MHz": {"HSE06": -0.14, "DD-PBE0": -0.09, "r²SCAN": -0.31, "PBEsol": -0.21}, "axial_b_MHz": {"HSE06": 0.54, "DD-PBE0": 0.55, "r²SCAN": 0.53, "PBEsol": 0.52}, "principal_values_in_HSE06_MHz": [0.94, -0.73, -0.62], "axis_of_b_in_HSE06": "-0.61 -0.44 0.66"}, {"nucleus": "²⁹Si", "count": 1, "place_Å": "-1.58 1.94 -2.05", "from_the_nearest_atom_with_the_most_spin_Å": 2.44, "neighbours": "4 O at 1.60 to 1.69 Å", "spin_on_each_atom": {"HSE06": 0.005, "DD-PBE0": 0.004, "r²SCAN": 0.005, "PBEsol": 0.008}, "spin_in_its_sphere_in_HSE06": {"s": -0.001, "d": 0.003}, "isotropic_a_MHz": {"HSE06": 9.52, "DD-PBE0": 9.63, "r²SCAN": 12.0, "PBEsol": 10.6}, "axial_b_MHz": {"HSE06": 0.73, "DD-PBE0": 0.67, "r²SCAN": 0.73, "PBEsol": 0.87}, "principal_values_in_HSE06_MHz": [11.0, 9.41, 8.18]}, {"nucleus": "²⁹Si", "count": 1, "place_Å": "0.06 4.12 -3.61", "from_the_nearest_atom_with_the_most_spin_Å": 4.16, "neighbours": "4 O at 1.60 to 1.61 Å", "spin_on_each_atom": {"HSE06": 0.0, "DD-PBE0": 0.0, "r²SCAN": 0.0, "PBEsol": 0.0}, "isotropic_a_MHz": {"HSE06": -0.66, "DD-PBE0": -0.46, "r²SCAN": -0.83, "PBEsol": -1.11}, "axial_b_MHz": {"HSE06": -0.25, "DD-PBE0": -0.24, "r²SCAN": -0.26, "PBEsol": -0.27}, "principal_values_in_HSE06_MHz": [-1.16, -0.42, -0.39], "axis_of_b_in_HSE06": "-0.12 -0.66 0.74"}, {"nucleus": "²⁹Si", "count": 1, "place_Å": "-0.08 3.87 1.81", "from_the_nearest_atom_with_the_most_spin_Å": 3.11, "neighbours": "4 O at 1.61 to 1.62 Å", "spin_on_each_atom": {"HSE06": 0.0, "DD-PBE0": 0.0, "r²SCAN": 0.0, "PBEsol": 0.0}, "isotropic_a_MHz": {"HSE06": 0.06, "DD-PBE0": 0.04, "r²SCAN": 0.05, "PBEsol": 0.12}, "axial_b_MHz": {"HSE06": -0.42, "DD-PBE0": -0.43, "r²SCAN": -0.41, "PBEsol": -0.4}, "principal_values_in_HSE06_MHz": [-0.77, 0.49, 0.47], "axis_of_b_in_HSE06": "-0.01 0.75 0.66"}, {"nucleus": "²⁹Si", "count": 1, "place_Å": "-2.51 4.07 -0.02", "from_the_nearest_atom_with_the_most_spin_Å": 3.59, "neighbours": "4 O at 1.60 to 1.62 Å", "spin_on_each_atom": {"HSE06": 0.0, "DD-PBE0": 0.0, "r²SCAN": 0.0, "PBEsol": 0.0}, "isotropic_a_MHz": {"HSE06": -0.17, "DD-PBE0": -0.17, "r²SCAN": -0.17, "PBEsol": -0.18}, "axial_b_MHz": {"HSE06": -0.3, "DD-PBE0": -0.3, "r²SCAN": -0.29, "PBEsol": -0.29}, "principal_values_in_HSE06_MHz": [-0.76, 0.14, 0.11], "axis_of_b_in_HSE06": "-0.66 0.74 0.13"}], "agreement_between_methods": {"about": "Each is against HSE06. The overlap is 1 − Σ|s − s′|/Σ(|s| + |s′|) over all atoms, and is 1 where their spins are the same. The counts and the mean are over the shells above that have a principal value of 5 MHz or more in HSE06, and the mean is of the changes' sizes, in the principal value whose axis lies nearest to that of HSE06's largest.", "DD-PBE0": {"overlap_of_the_atoms'_spins": 0.96, "shells_with_the_same_sign_of_a": "3 of 3", "same_strongest_shell": true, "mean_change_in_the_largest_principal_value_percent": 4}, "r²SCAN": {"overlap_of_the_atoms'_spins": 0.98, "shells_with_the_same_sign_of_a": "3 of 3", "same_strongest_shell": true, "mean_change_in_the_largest_principal_value_percent": 16}, "PBEsol": {"overlap_of_the_atoms'_spins": 0.94, "shells_with_the_same_sign_of_a": "3 of 3", "same_strongest_shell": true, "mean_change_in_the_largest_principal_value_percent": 12}}, "host_crystal": {"space_group": "P3_221", "primitive_cell_Å": ["4.9192 0.0000 0.0000", "-2.4596 4.2602 0.0000", "0.0000 0.0000 5.4160"], "supercell_matrix": [[-2, 1, 0], [-2, -3, 0], [2, 1, 2]], "nearest_image_Å": 13}, "run_times": ["a rough start in PBEsol or PBEsol+U, an HSE06 relaxation, and the couplings in HSE06 and then in the three other methods, in VASP (143 atoms): 6,080 s on 16 vCPUs (AMD EPYC)."]}